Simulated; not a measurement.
{"formula": "CrO2", "space_group": "P4_2/mnm", "property": "magnetocrystalline anisotropy and orbital moments", "method": {"name": "r²SCAN with spin–orbit coupling, by second variation with a local stand-in for r²SCAN's exchange–correlation kernel in the spins' response", "program": "dft", "known_error": "On 20 ferromagnetic metals in our tests, given their measured structures and orders, it had the measured easy direction for 15 and the anisotropy constant within a factor of two for 10, but another order can reverse its sign."}, "notes": ["The finest k-mesh has 5,488 points, with 44 empty bands and a smearing of 0.1 eV.", "The remaining notes are on the crystal's structure and ground state.", "r²SCAN+U can choose the wrong magnetic order, or give one to a crystal that really has none."], "caution": "The crystal's structure or ground state is in some doubt; see the notes after the results.", "structure": {"cell": {"a": 4.41, "c": 2.925}, "sites": [["Cr", "2a", 0, 0, 0], ["O", "4f", 0.3025, 0.3025, 0]], "relaxed_in": "r²SCAN+U (U = 1 eV on Cr)", "starting_structure": "a calculated one from the Open Quantum Materials Database"}, "values": {"anisotropy_constant_MJ_per_m3": null}, "measured": ["The measured direction of the moments is along c, at 7 K, from magnetic hysteresis loops, on a bulk-like film of 1,000 nm (Miao et al., Physical Review B, 2005).", "The measured magnetocrystalline anisotropy constant is 0.045 MJ/m³, at 7 K, on a single crystal (quoted by Miao et al., Physical Review B, 2005).", "A measured direction is that of the real order, which may not be the calculated one, and can change with temperature."], "ground_state": {"method": "r²SCAN+U", "program": "dft", "energy_above_hull_meV_per_atom": 0, "magnetic_order": "ferromagnetic"}, "notes_on_the_results": {"notes": ["None of the figures below is given as a value, since it is an oxide or a halide that comes out as a metal, which is often false and then spoils the anisotropy.", "Spin–orbit coupling is added to the collinear state by second variation. In r²SCAN the spin moments within atomic spheres are Cr 1.84, O −0.12 μB. This calculation leaves out the U, so its moments and gap differ from the ground state's. The net spin moment gives μ₀M = 0.82 T.", "The easy axis comes out as c. Spins at right angles to it, along a, cost 0.0370 meV per magnetic atom more, so K = 0.209 MJ/m³, to within about 0.001 from the k-points and their smearing.", "Orbital moments within atomic spheres, in second variation, with the spins along c and then along a, and positive where parallel to the atom's spin: Cr −0.028 and −0.027 μB.", "The remaining notes are on the crystal's structure and ground state.", "The crystal's relaxation began in space group Pnnm with 6 atoms in the primitive cell, and ended within 0.03 Å of the higher symmetry of space group P4_2/mnm.", "The crystal comes out as a metal with its U, which suits insulators: a U favours moments, and an order of charges or orbitals that would open a gap can be missed."]}, "run_times": {"this_property": ["r²SCAN single point with force-theorem magnetic anisotropy (6 atoms, 686 k-points, spin-polarised): 36 s on 4 vCPUs (Intel Xeon).", "r²SCAN single point with force-theorem magnetic anisotropy (6 atoms, 686 k-points, 5,488-point k-mesh for the non-self-consistent bands, spin-polarised): 27 s on 16 vCPUs (Intel Xeon).", "pymatgen, Ewald sums of magnetic dipoles: 2 s on 4 vCPUs (AMD EPYC).", "Together these used 9.7 vCPU-minutes."]}}